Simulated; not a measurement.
{"formula": "Sr2Rh4AuSn3", "space_group": "P-4m2", "property": "electric field gradients and quadrupole couplings", "method": {"name": "r²SCAN", "program": "dft", "known_error": "These runs use's own PAW data, which differ from the ground state's."}, "notes": ["The gradients are for atoms at rest. Vzz is the tensor's principal value of largest size. A coupling is the size of eQVzz/h, for the isotope's tabulated quadrupole moment Q (Stone, IAEA, INDC(NDS)-0833, 2021). A site's number counts its element's sites in the structure's order.", "Spin–orbit coupling is left out, which can move the gradients at and beside Au and Sn. In our tests it moved some heavy elements' by next to nothing, and Bi's in Bi₂Se₃ by over half."], "caution": "Some of these results are doubtful; see the notes after them.", "values": {"sites": {"Sr": {"Vzz_1e21_V_per_m2": 1.33, "asymmetry": 0.21, "isotope": "87Sr", "quadrupole_coupling_size_MHz": 9.81, "highest_NQR_line_MHz": 1.63}, "Rh1": {"Vzz_1e21_V_per_m2": 3.26, "asymmetry": 0.0}, "Rh2": {"Vzz_1e21_V_per_m2": 3.01, "asymmetry": 0.0}, "Rh3": {"Vzz_1e21_V_per_m2": 5.94, "asymmetry": 0.14}, "Au": {"Vzz_1e21_V_per_m2": 0.76, "asymmetry": 0.0, "Vzz_axis": "along c", "isotope": "197Au", "quadrupole_coupling_size_MHz": 10.1, "highest_NQR_line_MHz": 5.05}, "Sn1": {"Vzz_1e21_V_per_m2": -8.6, "asymmetry": 0.0}, "Sn2": {"Vzz_1e21_V_per_m2": -9.89, "asymmetry": 0.05}}}, "structure": {"cell": {"a": 4.481, "c": 10.846}, "sites": [["Sr", "2g", 0, 0.5, 0.2528], ["Rh", "1a", 0, 0, 0], ["Rh", "1b", 0.5, 0.5, 0], ["Rh", "2g", 0, 0.5, 0.635], ["Au", "1c", 0.5, 0.5, 0.5], ["Sn", "1d", 0, 0, 0.5], ["Sn", "2g", 0, 0.5, 0.8747]], "relaxed_in": "r²SCAN", "starting_structure": "a calculated one from the Alexandria database"}, "ground_state": {"method": "r²SCAN", "program": "dft", "energy_above_hull_meV_per_atom": 59, "magnetic_order": "none"}, "notes_on_the_results": {"notes": ["By Löwdin's projections in the DFT code, Au's d orbitals hold 9.65 electrons, and dxy + dx²−y² − (dxz + dyz)/2 − dz² is −0.03, with z along the axis of Vzz. These counts move charge from anions to cations, so they compare only between sites with like neighbours, and to about 0.03 electron. A positive imbalance makes Vzz more positive, but uneven p orbitals, which aren't counted, often outweigh it.", "The gradient at Au is less sure than the known error says. Those of linear gold(I) were 11 to 38% too small, and those of square-planar gold(III) up to 1.9 mm/s off, most of all where the measured one is near zero.", "At Sr, Rh1, Rh2, Rh3, Sn1 and Sn2, a coarser mesh of k-points may change the gradient by up to a quarter, or by 0.04 × 10²¹ V/m² where it is small."]}, "run_times": {"this_property": ["r²SCAN single point with electric field gradients (10 atoms, 1,800 k-points): 3.5 min on 4 vCPUs (Intel Xeon).", "r²SCAN single point with electric field gradients on a coarser k-mesh as a check (10 atoms, 784 k-points): 55 s on 4 vCPUs (Intel Xeon).", "r²SCAN single point (10 atoms, 384 k-points): 43 s on 4 vCPUs (AMD EPYC).", "Together these used 20 vCPU-minutes."]}}